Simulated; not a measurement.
{"formula": "HfTiIr2", "space_group": "Cmcm", "property": "orbital make-up of the electronic states", "method": {"name": "r²SCAN, with Löwdin's projections of the states", "program": "our DFT code", "known_error": "In our tests on 61 crystals, our DFT code and VASP agreed within 0.05 eV on a centre and 1 point on a share nine times in ten, but another choice of orbitals often changes a share by 10 to 60% of itself, and typically moves a centre by 0.1 eV, or by 0.3 for an early metal's d and 0.7 for a metal's p."}, "notes": ["Our DFT code projects the states on free atoms' orbitals, made orthogonal by Löwdin's method, and our own script averages over energy, so counts and shares are approximate.", "A shell's centre is the mean energy of the middle 80% of its filled states, over all its element's atoms, and its marks are the means around their 10% and 90% points. Its count includes its share of the bonds, so a formally empty shell has one too.", "Energies are from the Fermi level, and states are counted down to −12 eV, or −17 for Hf 5d and Ti 3d. A shell may have gaps between its marks, so its centre is a mean and needn't be a level. Weight in a distant band can pull a mark far out, and the centre too.", "Densities of states are of both spins, and are converged to about 5%, except beside narrow peaks and in dips. Those at the Fermi level are averaged over about 0.1 eV, so beside a steep edge they take in its tail.", "The rest of the states lies in shells that aren't named, such as most elements' outer s, or in no orbital, as between the atoms. Most metals' empty p shells aren't projected on, so their neighbours' counts and shares take in part of that weight.", "These states are calculated without spin–orbit coupling, which would split Hf 5d and Ir 5d."], "structure": {"cell": {"a": 5.94, "b": 9.691, "c": 4.523}, "sites": [["Hf", "4c", 0, 0.1434, 0.25], ["Ti", "4c", 0, 0.6293, 0.25], ["Ir", "8g", 0.2445, 0.3997, 0.25]], "relaxed_in": "r²SCAN", "starting_structure": "a calculated one from the Alexandria database"}, "values": {"filled_shells": {"Hf 5d": {"electrons_per_atom": 3.0, "centre_eV": -3.37, "lower_mark_eV": -5.7, "upper_mark_eV": -0.7}, "Ti 3d": {"electrons_per_atom": 2.8, "centre_eV": -2.68, "lower_mark_eV": -5.2, "upper_mark_eV": -0.4}, "Ir 5d": {"electrons_per_atom": 8.0, "centre_eV": -3.44, "lower_mark_eV": -5.2, "upper_mark_eV": -1.6}}, "states_at_the_fermi_level_per_eV_per_atom": 0.6, "mean_states_per_eV_per_atom_in_ranges_from_the_fermi_level": {"−1.5 to 0 eV": 0.54, "−0.3 to 0 eV": 0.56, "0 to 0.3 eV": 0.68, "0 to 1.5 eV": 1.05}, "shares_at_the_fermi_level_percent": {"Ti 3d": 37, "Ir 5d": 26, "Hf 5d": 23, "the rest": 14}, "states_at_the_fermi_level_per_eV_per_atom_of_its_element": {"Hf 5d": 0.55, "Ti 3d": 0.88, "Ir 5d": 0.31}}, "ground_state": {"method": "r²SCAN", "program": "our DFT code", "energy_above_hull_meV_per_atom": 87, "magnetic_order": "none"}, "notes_on_the_results": {"notes": ["Within 1.5 eV of the Fermi level the density of states, per eV and atom and averaged over about 0.1 eV, is highest (1.42) at +1.45 eV. Within 1.5 eV of the Fermi level it is lowest (0.41) at −1.05 eV."]}, "run_times": {"this_property": ["Our DFT code, r²SCAN single point with density of states (8 atoms, 392 k-points, 2,535-point k-mesh for the density of states): 52 s on 16 vCPUs (Intel Xeon)."]}}